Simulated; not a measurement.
{"formula": "ZrPdAl", "space_group": "P6_3/mmc", "property": "relaxed structure and formation energy", "method": {"name": "r²SCAN", "program": "dft", "known_error": "On alloys and other crystals with few anions or none in our tests, it missed measured formation enthalpies by 0.05 eV per atom and volumes by 1.5% on average. Its competing phases and elements may have used any of our builds. Put on one zero, their energies agreed within 0.13 meV per atom in nine of ten, but about one magnetic run in fifty ended in another state."}, "notes": ["A learned potential took the relaxation's first steps, and DFT finished it. No distortion of lower symmetry was looked for, except any that an order of spins or orbitals brings, so the crystal may be unstable against one.", "The hull is built from a list of measured and predicted phases of these elements, in the same method. Most of those were relaxed by a learned potential and then loosely by DFT, which in a few left the potential's cell as it was.", "In our tests the cohesive energies of 22 transition metals missed by 0.4 eV per atom on average, and a compound carries its elements' errors in proportion.", "The states at the Fermi level are averaged over about 0.1 eV.", "The formation energy is relative to ω-Zr (lower in r²SCAN than its usual form), fcc Pd (ferromagnetic in r²SCAN, unlike the real metal; the moments lower that metal by about 10 meV per Pd atom) and fcc Al."], "values": {"formation_energy_eV_per_atom": -0.744, "energy_above_hull_meV_per_atom": 57, "cohesive_energy_eV_per_atom": 5.2, "band_gap_eV": 0.0, "states_at_fermi_level_per_eV_per_atom": 0.54, "unenhanced_sommerfeld_coefficient_mJ_per_K2_per_mol_of_atoms": 1.28, "density_g_per_cm3": 7.23, "volume_Å3_per_atom": 17.19, "magnetic_order": "none", "list_of_orders": [{"order": "parallel spins", "energy_meV_per_magnetic_atom": -3.0}, {"order": "no moments", "energy_meV_per_magnetic_atom": 0}], "dimensions_of_bonding": 3, "is_polar": false, "nearest_neighbours_Å": {"Pd–Al": 2.64, "Zr–Zr": 2.85}, "neighbours": {"Zr": "2 Zr at 2.85 Å, 6 Pd at 3.00 Å and 6 Al at 3.00 Å", "Pd": "5 Al (3 at 2.64 and 2 at 2.85 Å) and 6 Zr at 3.00 Å", "Al": "5 Pd (3 at 2.64 and 2 at 2.85 Å) and 6 Zr at 3.00 Å"}, "shortest_distances_of_other_pairs_Å": {"Pd–Pd": 3.88, "Al–Al": 3.88}, "lowest_mixture_of_other_formulas": [{"formula": "Zr2PdAl3", "space_group": "P6_3/mmc", "share_of_atoms": 0.5, "formation_energy_eV_per_atom": -0.757, "structure_is_by_analogy": true}, {"formula": "Pd2ZrAl", "space_group": "P6_3/mmc", "share_of_atoms": 0.333, "formation_energy_eV_per_atom": -0.855, "structure_is_from": "OQMD"}, {"formula": "ZrPd", "space_group": "Cmcm", "share_of_atoms": 0.167, "formation_energy_eV_per_atom": -0.68, "structure_is_from": "the Materials Project"}], "energy_above_that_mixture_meV_per_atom": 33}, "structure": {"cell": {"a": 4.573, "c": 5.694}, "sites": [["Zr", "2a", 0, 0, 0], ["Pd", "2c", "1/3", "2/3", 0.25], ["Al", "2d", "1/3", "2/3", 0.75]], "relaxed_in": "r²SCAN", "before_relaxation": {"source": "a calculated one from the Alexandria database", "space_group": "P6_3/mmc", "cell": {"a": 4.611, "c": 5.671}, "sites": [["Zr", "2a", 0, 0, 0], ["Pd", "2c", "1/3", "2/3", 0.25], ["Al", "2d", "1/3", "2/3", 0.75]]}}, "notes_on_the_results": {"notes": ["The crystal lies 57 meV per atom above another structure of this formula, one built by analogy with a form of ZrPtAl, in space group P-62c. That structure has a formation energy of −0.801 eV per atom and 17.7 Å³ per atom, and is listed with 18 atoms in its primitive cell. On its own mesh of k-points, that structure's gap is zero in r²SCAN.", "This is the lowest state found from seven collinear starts. The list's distances and energies, per Zr, are from rougher runs with fewer k-points, on the structure relaxed from parallel spins. With the two compared states relaxed and with the full k-points, the lowest of them loses its moments."]}, "run_times": {"relaxation_and_ground_state": ["The learned potential PET-MAD, first guess at the structure, which DFT may not use (6 atoms): 15 s on 4 vCPUs (AMD EPYC).", "r²SCAN single point, 20 runs: from 6 s (6 atoms, 100 k-points, spin-polarised) to 71 s (12 atoms, 192 k-points, spin-polarised, light settings) on 4 vCPUs, summing to 8.2 min.", "r²SCAN relaxation (6 atoms, 486 k-points, 6 steps): 22 s on 4 vCPUs (Intel Xeon).", "r²SCAN relaxation (6 atoms, 1,089 k-points, 4 steps): 5 s on 16 vCPUs (AMD EPYC).", "r²SCAN single point with band energies (6 atoms, 567 k-points, bands at 176 k-points): 20 s on 4 vCPUs (Intel Xeon).", "Together these used 38 vCPU-minutes."]}}